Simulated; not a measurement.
{"formula": "C4H4CaO6", "space_group": "C2/c", "property": "point defect", "of": {"defect": "F on O's site", "site": ["O", "8f", 0.1048, 0.4605, 0.7988]}, "method": {"name": "r²SCAN+rVV10 supercell at one k-point, searched from several starting structures in PBEsol, relaxed in VASP, given its energies by single points in our DFT code, corrected for its size, and set against HSE06's band edges", "program": "VASP 6.6.1 for the supercells' structures, with our DFT code for their energies, our DFT code for the band edges and the permittivity, and pydefect 0.10.1 for the correction", "known_error": "Twenty donors' levels were 0.15 eV from measured ones on average, but the seven deeper than 0.1 eV were 0.4 off and the worst 1.4; formation energies were 0.5 eV off for Schottky and Frenkel pairs, nearly all in halides, and a like calculation of neutral oxygen vacancies was 0.8 eV off. All those tests but the oxygen vacancies' had VASP's energies for the supercells, and not our DFT code's. The cells weren't relaxed again in our DFT code, which would usually change the energies only slightly."}, "notes": ["The remaining notes are on the crystal's structure and ground state.", "The gap in r²SCAN+rVV10 is typically 20 to 30% too narrow, by our tests."], "caution": "Some of these results are doubtful; see the notes after them.", "values": {"host_band_gap_eV": 6.31, "stable_charges": [1, -1], "transition_levels": [{"charges": "+1/-1", "above_valence_band_eV": 2.66, "below_conduction_band_eV": 3.65}], "formation_energy_with_fermi_level_at_valence_band_top_eV": {"+1": -1.06, "0": 2.17, "-1": 4.26}, "formation_energy_with_fermi_level_in_mid_gap_eV": 1.1, "growth_for_these_energies": {"chemical_potentials_from_elements_at_0_K_eV": {"F": -3.34, "O": -2.08}, "in_equilibrium_with": ["the phases into which the crystal would decompose, in its place", "elemental C", "solid CO₂ from the Materials Project", "solid CaCO₃ from the Materials Project", "solid CaCO₃·6H₂O from the Materials Project", "solid CaF₂ from the Materials Project"]}}, "structure": {"cell": {"a": 17.462, "b": 7.839, "c": 9.404, "beta": 121.6}, "sites": [["Ca", "8f", 0.1249, 0.2308, 0.2989], ["H", "8f", 0.0745, 0.4044, 0.8511], ["H", "8f", 0.1313, 0.1044, 0.9347], ["H", "8f", 0.1549, 0.4186, 0.6509], ["H", "8f", 0.2298, 0.2237, 0.8866], ["C", "8f", 0.0262, 0.305, 0.5317], ["C", "8f", 0.1146, 0.351, 0.6906], ["C", "8f", 0.1656, 0.1863, 0.7763], ["C", "8f", 0.1886, 0.088, 0.6638], ["O", "8f", 0.0329, 0.2305, 0.419], ["O", "8f", 0.0482, 0.3393, 0.9859], ["O", "8f", 0.1048, 0.4605, 0.7988], ["O", "8f", 0.1152, 0.0805, 0.8193], ["O", "8f", 0.1695, 0.0676, 0.1419], ["O", "8f", 0.2261, 0.1683, 0.5999]], "relaxed_in": "r²SCAN+rVV10", "starting_structure": "a measured one from the Crystallography Open Database"}, "ground_state": {"method": "r²SCAN+rVV10", "program": "our DFT code", "energy_above_hull_meV_per_atom": 133, "magnetic_order": "none"}, "notes_on_the_results": {"notes": ["Charges from +1 to −1 were calculated, in a supercell of 120 atoms whose images lie 9.6 Å apart. There, at one mean-value k-point, away from Γ, VASP relaxed 13 defect structures with PBEsol, and then, with r²SCAN+rVV10, the best at each charge that the defect held. A relaxation stops, often at its first step in the second functional, once it is predicted to gain under 4 meV more in the first or 8 meV in the second, and that gain is counted. One that runs out of steps may have up to 50 meV left. The size correction (after Kumagai and Oba) uses a static permittivity of 4.7 to 5.5 by axis. Of three sites it is on the one that is lowest at a charge of +1, by 0.45 and 0.47 eV in PBEsol. Its other charges were started only there, and on another site its levels may differ. Of the six sites that O has, only three were calculated.", "Aligned by the mean electrostatic potential, HSE06's valence-band top lies 0.79 eV below r²SCAN+rVV10's, and its conduction-band bottom 0.56 eV above r²SCAN+rVV10's, whose gap is 4.96 eV with the supercell's settings. Unless it is said below, a deep level stays put while those edges move, so its depth changes by that edge's shift.", "The formation energies and levels are from single points in our DFT code with r²SCAN+rVV10, at the same k-point, on the structures that VASP relaxed: the perfect cell's and the defect's at charges of +1, 0 and −1. The elements' energies are our DFT code's too, as the chemical potentials are. The structures, the spins and the orbitals that decide which states count are VASP's. So are r²SCAN's own gap and band edges above.", "The level (+1/−1) takes more than one electron at once (negative U), and there the charge 0 lies 0.57 eV higher.", "At a charge of +1, it has 1 C at 1.45 Å and 1 H at 1.76 Å, where O had 1 H at 1.00 Å and 1 C at 1.41 Å, and one H atom has moved 0.8 Å away from the defect's site. At a charge of −1, it has 2 H at 1.86 to 2.12 Å and 1 Ca at 2.18 Å, where O had 1 H at 1.00 Å, and lies 1.6 Å off the site, and one H atom has moved 0.8 Å off its site.", "By these energies the crystal can't form from H₂ and O₂ at 1000 K and 1 bar (−0.71 eV for H and −1.10 eV for O), so, of the growths that its competing phases allow, the one that needs the least of those gases is taken, whether or not it is the best. These energies put the crystal 133 meV per atom above its competing phases of other formulas, so it is taken as level with them, which narrows the chemical potentials' range or fixes them.", "With the Fermi level less than 1.06 eV above the valence-band top, or less than 2.05 eV below the conduction-band bottom, its energy is below zero, so it would form until it had pushed the Fermi level back. No growth is in equilibrium with so unstable a crystal. Its own atoms' chemical potentials are on average 0.13 eV higher than those that are used, and one element's may be many times that, which would shift the formation energies, but not the levels. The supercell's shape and volume were held, and the strain around this F reaches its images, so the formation energies may be too high or too low.", "Only the nearest neighbours are listed, so longer bonds may be left out. HSE06 often makes so wide a gap too narrow, by a few tenths of an eV or, in the widest, by over 2 eV, so levels may lie further from one edge or both than is given, and one just inside the true gap may be missed. The edges' error also passes into the formation energies of charged states, and of those with a shallow or localised carrier."]}, "run_times": {"this_property": ["Our DFT code, r²SCAN single point, 2 runs (60 atoms): 9 s (24 k-points) and 16 s (72 k-points) on 16 vCPUs (AMD EPYC).", "Our DFT code, r²SCAN single point with band energies, 4 runs (60 atoms): from 12 s (24 k-points, bands at 15 k-points) to 33 s (24 k-points, bands at 64 k-points) on 16 vCPUs, summing to 75 s.", "Our DFT code, HSE06 single point (60 atoms, 16 k-points): 1.9 min on 16 vCPUs (AMD EPYC).", "Our DFT code, r²SCAN DFPT Γ-point phonons, permittivity and Born charges with their ground state (60 atoms, 24 k-points, further k-points of its own for the field's response): 5.1 min on 16 vCPUs (Intel Xeon).", "pydefect, finite-size charge corrections, 12 runs: 2 to 3 s each on 4 vCPUs (AMD EPYC), summing to 35 s.", "Our DFT code, r²SCAN+rVV10 single point, 4 runs (120 atoms, 1 k-point): from 29 s (charged cell) to 52 s (spin-polarised) on 4 vCPUs (Intel Xeon), summing to 2.4 min.", "Our DFT code, r²SCAN+rVV10 single point with band energies (60 atoms, 36 k-points, bands at 4 k-points): 44 s on 4 vCPUs (Intel Xeon).", "Its runs, timed or not, include those on the perfect crystal, and any on an element, but not those behind its hull of competing phases."]}}